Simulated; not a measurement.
{"formula": "YScNi2Si4", "space_group": "Amm2", "property": "electric field gradients and quadrupole couplings", "method": {"name": "r²SCAN", "program": "our DFT code", "known_error": "In our tests on 74 crystals, 83 quadrupole couplings of various elements lay typically 10% from the measured ones, and within 25% four times in five, though small ones can be far off."}, "notes": ["The gradients are for atoms at rest. Vzz is the tensor's principal value of largest size. A coupling is the size of eQVzz/h, for the isotope's tabulated quadrupole moment Q (Stone, IAEA, INDC(NDS)-0833, 2021). A site's number counts its element's sites in the structure's order."], "caution": "Some of these results are doubtful; see the notes after them.", "structure": {"cell": {"a": 3.888, "b": 3.882, "c": 16.385}, "sites": [["Y", "2a", 0, 0, 0], ["Sc", "2b", 0.5, 0, 0.2099], ["Ni", "2a", 0, 0, 0.7803], ["Ni", "2b", 0.5, 0, 0.429], ["Si", "2a", 0, 0, 0.3534], ["Si", "2a", 0, 0, 0.6471], ["Si", "2b", 0.5, 0, 0.5671], ["Si", "2b", 0.5, 0, 0.8525]], "relaxed_in": "r²SCAN", "starting_structure": "a calculated one from the Open Quantum Materials Database"}, "values": {"sites": {"Y": {"Vzz_1e21_V_per_m2": 5.04, "asymmetry": 0.2}, "Sc": {"Vzz_1e21_V_per_m2": 1.58, "asymmetry": 0.29, "Vzz_axis": "along c", "isotope": "45Sc", "quadrupole_coupling_size_MHz": 8.4, "highest_NQR_line_MHz": 1.78}, "Ni1": {"Vzz_1e21_V_per_m2": 0.38, "asymmetry": 0.63, "isotope": "61Ni", "quadrupole_coupling_size_MHz": 1.47, "highest_NQR_line_MHz": 0.783}, "Ni2": {"Vzz_1e21_V_per_m2": -0.36, "asymmetry": 0.27, "isotope": "61Ni", "quadrupole_coupling_size_MHz": 1.41, "highest_NQR_line_MHz": 0.714}, "Si1": {"Vzz_1e21_V_per_m2": -3.3, "asymmetry": 0.13}, "Si2": {"Vzz_1e21_V_per_m2": -2.6, "asymmetry": 0.56}, "Si3": {"Vzz_1e21_V_per_m2": -1.57, "asymmetry": 0.99}, "Si4": {"Vzz_1e21_V_per_m2": -3.27, "asymmetry": 0.3}}}, "ground_state": {"method": "r²SCAN", "program": "our DFT code", "energy_above_hull_meV_per_atom": 12, "magnetic_order": "none"}, "notes_on_the_results": {"notes": ["The gradient at Ni1 and Ni2 is less sure than the known error says. In our repeats of gradients over 0.3 × 10²¹ V/m² that passed our other checks, our DFT code's and VASP's sizes differed by over a quarter at 17 of 48 sites of Ni and 12 of 44 of Ir, against 4% of all others.", "At Y, Ni1, Ni2, Si1, Si2, Si3 and Si4, a coarser mesh of k-points may change the gradient by up to a quarter, or by 0.04 × 10²¹ V/m² where it is small.", "Where the asymmetry is near 1, Vzz's sign and axis say little."]}, "run_times": {"this_property": ["Our DFT code, r²SCAN single point with electric field gradients, 2 runs (8 atoms): 25 s (1,600 k-points) and 37 s (3,264 k-points) on 16 vCPUs (AMD EPYC)."]}}